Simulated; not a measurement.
{"property": "segregation of a dopant, solute or vacancy to a planar fault", "host": "Pt", "host_structure": "fcc", "fault": "intrinsic stacking fault on (1 1 1)", "guest": "Au on a site of Pt", "series": ["Guests on sites of Pt at the intrinsic stacking fault on (1 1 1) in fcc Pt"], "definition": "A segregation energy is that of the cell with the guest at a site, less that with it at the reference, 12.6 Å from the fault's middle. A negative one means that the fault binds the guest.", "method": "r²SCAN, with plane waves and PAW, in a fixed periodic cell of 132 sites, in which the faults lie 25 Å apart and the guest 9.7 Å from its images. The learned potential PET-MAD, which knows no charge, relaxed 15 starts, with the guest or its neighbours pushed off each site. r²SCAN relaxed every atom, from each ideal site, keeping each start's symmetry. The plane waves faded out smoothly about a cutoff of 570 eV, with Gaussian smearing of 0.2 eV, and energies are taken to zero width. It was relaxed on 4×4×1 k-points, and its energy is on 7×7×2. The DFT code's search for lower electronic states ran on each final structure, on the coarser mesh, and included magnetic ones. PBEsol and RPBE repeated the main sites as single points on r²SCAN's structures, at 330 and 330 eV. The structures were scaled by 0.994 for PBEsol and 1.013 for RPBE, which brings the pure host to that functional's own volume. There is no spin–orbit coupling, and no vibration or temperature. Neighbours are listed out to 3.40 Å, or to 1.22 times the nearest one's distance if that is more.", "known_errors": "No segregation energy has been checked directly. The changes that they imply in an intrinsic fault's energy missed their check against four measured alloys of Cu and Ag, with 5 to 10% of solute: all fell, as measured, but the median error was 75% (8 mJ/m²), and the three of Cu fell too far. Wider or longer cells, or denser k-meshes, moved the energies of ten substitutional solutes in nonmagnetic elemental metals by 0.005 eV (5%) on average, and at most by 0.02. Larger cells weren't tried in compounds. A search with three times the starts and no symmetry changed one of 13 cases drawn at random, none of them an interstitial, by over 0.01 eV. That was Ni in TiN, by 0.06, which can leave its site in several directions. A metal's expansion is an estimate, corrected by the finer mesh's stress and a guessed stiffness, and can differ by 0.05 Å from its relaxed structure's.", "segregation_energy_on_the_site_nearest_the_fault's_middle_eV": {"r2SCAN": -0.072, "PBEsol": -0.065, "RPBE": -0.067}, "agreement": "The methods agree on the sign. They span 0.007, or 10% of their mean size.", "sites": [{"height_ang": -1.17, "segregation_energy_eV": {"r2SCAN": -0.072, "PBEsol": -0.065, "RPBE": -0.067}, "r2SCAN": {"without_the_guest": {"stacking": "hexagonal", "neighbours_ang": "6 Pt at 2.787, 3 Pt at 2.806, 3 Pt at 2.832", "bader_charge_e": -0.01}, "neighbours_ang": "6 Pt at 2.810, 3 Pt at 2.833, 3 Pt at 2.844", "move_off_the_site_ang": 0.02, "bader_charge_e": 0.03, "segregation_on_the_coarser_mesh_eV": -0.067}}, {"height_ang": -3.46, "segregation_energy_eV": {"r2SCAN": -0.038, "PBEsol": -0.03, "RPBE": -0.032}, "r2SCAN": {"without_the_guest": {"stacking": "cubic", "neighbours_ang": "3 Pt at 2.781, 6 Pt at 2.787, 3 Pt at 2.806", "bader_charge_e": 0.01}, "neighbours_ang": "6 Pt at 2.802, 3 Pt at 2.811, 3 Pt at 2.823", "move_off_the_site_ang": 0.02, "bader_charge_e": 0.05, "segregation_on_the_coarser_mesh_eV": -0.035}}, {"height_ang": -5.73, "segregation_energy_eV": {"r2SCAN": 0.011}, "r2SCAN": {"without_the_guest": {"stacking": "cubic", "neighbours_ang": "6 Pt at 2.783, 6 Pt at 2.787", "bader_charge_e": 0.0}, "neighbours_ang": "12 Pt at 2.802", "move_off_the_site_ang": 0.0, "bader_charge_e": 0.05, "segregation_on_the_coarser_mesh_eV": 0.008}}, {"height_ang": -10.28, "segregation_energy_eV": {"r2SCAN": -0.001}, "r2SCAN": {"without_the_guest": {"stacking": "cubic", "neighbours_ang": "12 Pt at 2.787", "bader_charge_e": 0.0}, "neighbours_ang": "6 Pt at 2.802, 6 Pt at 2.810", "move_off_the_site_ang": 0.0, "bader_charge_e": 0.04, "segregation_on_the_coarser_mesh_eV": -0.004}}, {"height_ang": -12.56, "role": "the reference", "stands_at_eV": 0.0, "r2SCAN": {"without_the_guest": {"stacking": "cubic", "neighbours_ang": "12 Pt at 2.787", "bader_charge_e": 0.0}, "neighbours_ang": "6 Pt at 2.802, 6 Pt at 2.810", "move_off_the_site_ang": 0.0, "bader_charge_e": 0.04}}], "change_in_the_fault's_energy_for_each_percent_of_those_sites_mJ_per_m2": {"about": "It's an estimate for dilute guests spread at random, with no segregation. One part sums the energies on the 6 atomic planes of Pt nearest the fault, and is uncertain by about 0.7, from the reference alone. The other is from the fault's own stress, as each per cent changes the lattice by +0.042%, taken as alike along all axes.", "r2SCAN": -3.0, "its_parts": {"from_the_sites": -4.7, "from_the_lattice": 1.7}}, "relaxation_volume_at_the_reference_from_the_cell's_pressure_r2SCAN_ang3": 2.0, "clean_fault_r2SCAN": {"energy_mJ_per_m2": 336, "expansion_along_the_normal_ang": 0.08, "volume_for_each_site_ang3": 15.36}, "perfect_crystal_r2SCAN": {"space_group": "Fm-3m (225)", "unstrained_cell_to_which_the_indices_refer": {"a_ang": 3.942, "b_ang": 3.942, "c_ang": 3.942, "alpha": 90.0, "beta": 90.0, "gamma": 90.0}, "bulk_modulus_at_fixed_shape_and_sites_GPa": 271}, "structures_r2SCAN": {"about": "The atoms are those nearest the guest, in Å from it, with z along the fault's normal.", "cell_ang": [[8.361, -4.827, 0.0], [0.0, 9.655, 0.0], [0.0, 0.0, 25.116]], "at_a_height_of_-1.17_ang": ["Au 0.000 0.000 0.000", "Pt 1.406 2.433 -0.017", "Pt 2.810 0.001 -0.017", "Pt -1.404 -2.434 -0.017", "Pt 1.404 -2.434 -0.017", "Pt -2.810 0.001 -0.017", "Pt -1.406 2.433 -0.017", "Pt 1.400 0.808 -2.327", "Pt 0.000 -1.616 -2.327", "Pt -1.400 0.808 -2.327", "Pt 1.409 0.813 2.333", "Pt 0.000 -1.627 2.333", "Pt -1.409 0.813 2.333", "Pt -2.780 -1.605 2.311", "Pt 2.780 -1.605 2.311", "Pt 0.000 3.211 2.311", "Pt -2.784 -1.607 -2.318", "Pt 2.784 -1.607 -2.318", "Pt 0.000 3.214 -2.318", "Pt 0.000 0.000 4.615", "Pt -4.179 -2.413 -0.021", "Pt 0.000 4.826 -0.021", "Pt 4.179 -2.413 -0.021", "Pt 1.394 -4.026 2.314", "Pt -2.790 3.220 2.314", "Pt 2.787 3.217 -2.323", "Pt 4.180 0.805 -2.323", "Pt -1.392 -4.023 -2.323", "Pt 1.392 -4.023 -2.323", "Pt -4.180 0.805 -2.323"], "at_the_reference": ["Au 0.000 0.000 0.000", "Pt 1.401 2.427 0.000", "Pt 2.802 0.000 0.000", "Pt -1.401 -2.427 0.000", "Pt 1.401 -2.427 0.000", "Pt -2.802 0.000 0.000", "Pt -1.401 2.427 0.000", "Pt 1.403 0.810 -2.296", "Pt -1.403 -0.810 2.296", "Pt 1.403 -0.810 2.296", "Pt 0.000 -1.621 -2.296", "Pt 0.000 1.621 2.296", "Pt -1.403 0.810 -2.296", "Pt 2.784 1.607 2.276", "Pt -2.784 -1.607 -2.276", "Pt 0.000 -3.215 2.276", "Pt 2.784 -1.607 -2.276", "Pt -2.784 1.607 2.276", "Pt 0.000 3.215 -2.276", "Pt 0.000 -4.827 0.000", "Pt 4.181 -2.414 0.000", "Pt 2.788 -3.219 2.280", "Pt 1.393 -4.024 -2.280", "Pt -1.393 4.024 2.280", "Pt -2.788 3.219 -2.280", "Pt 1.393 0.804 4.559", "Pt -1.393 -0.804 -4.559", "Pt 0.000 -1.609 4.559", "Pt 1.393 -0.804 -4.559", "Pt -1.393 0.804 4.559"]}, "run_times": ["r²SCAN relaxation of the perfect crystal, in the DFT code (1 atoms): 16 s on 8 vCPUs (AMD EPYC).", "r²SCAN relaxation of a fault, with single points of it and of the perfect crystal, in the DFT code (11 atoms): 445 s on 16 vCPUs (AMD EPYC).", "a search of a guest's sites and forms on the learned potential PET-MAD (132 atoms): 64 s on 16 vCPUs (AMD EPYC).", "r²SCAN runs of the wide cell without a guest, in the DFT code, 2 runs (132 atoms): 92 to 540 s each on 16 vCPUs (AMD EPYC, Intel Xeon 6975P-C).", "r²SCAN relaxation and single point of a guest at one site, in the DFT code, 5 runs (132 atoms): 1,535 to 2,346 s each on 16 vCPUs (AMD EPYC, Intel Xeon).", "PBEsol search for the perfect crystal's volume, in the DFT code (1 atoms): 5 s on 8 vCPUs (AMD EPYC).", "PBEsol single points on r²SCAN's structures, in the DFT code, 3 runs (132 atoms): 264 to 680 s each on 16 vCPUs (AMD EPYC).", "RPBE search for the perfect crystal's volume, in the DFT code (1 atoms): 5 s on 8 vCPUs (AMD EPYC).", "RPBE single points on r²SCAN's structures, in the DFT code, 3 runs (132 atoms): 818 to 1,386 s each on 16 vCPUs (AMD EPYC, Intel Xeon, Intel Xeon Platinum 8488C)."]}